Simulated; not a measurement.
{"material": "amorphous Si₀.₆Ti₀.₄O₂ on Si", "family": "amorphous insulators on silicon, germanium and other cubic channels", "design": {"channel": "Si", "host": "Si", "guest": "Ti", "share": 0.4, "nitrogen": 0}, "what": "one cell of amorphous Si₀.₆Ti₀.₄O₂", "formula": "Ti15O74Si22", "method": "Quenched from the melt with the learned potential PET-MAD, which also gave the vibrations, and relaxed with its cell in r²SCAN (our DFT code). The gap with vibrations is from one snapshot, so its difference from the gap at rest is noisy. A gap is at Γ. It passes over one filled level for every 20 anions, and up to as many empty ones that are spread over fewer than ten atoms. The optical permittivity is from r²SCAN in VASP.", "check_against_measurements": {"summary": "This method failed its check, against internal photoemission from one group on 12 channels and photoemission from seven groups on silicon. Between channels, a change in the insulator's conduction edge over the channel's valence edge was 0.68 eV off (root mean square), where 0.5 was allowed and predicting no change gives 0.70. A change of insulator was 0.69 eV off for electrons, against 0.64, and 0.87 for holes, against 0.92. Without silica, both were about twice as far off as predicting no change. Against internal photoemission, the conduction edges of insulators other than silica lay 0.5 eV too low on silicon, on average, and 0.5 eV too high on germanium. Barriers for holes were 0.7 eV too high on average, and Al₂O₃'s and HfO₂'s on silicon 0.9 to 2.3 eV too high. Nine of the alloy channels weren't compared, SiGe among them. The channel's gap, which the barrier for electrons subtracts, is unchecked, as are the density, the permittivity and the bonds.", "properties": {}}, "caveats": ["By our own rule, a cell is partly crystallised if its cations' strongest Bragg peak is over half a perfect crystal's. Glassy ones have 0.15 to 0.4 of it, and some lie between.", "The hybrid's gaps of these glasses can miss those of real films by about 2 eV either way. Silica's is 9.9 eV against a measured 8.9 (Afanas'ev and Stesmans, 2000)."], "quench_ps": 13.8, "partly_crystallised": false, "density_g_cm3": 2.511, "optical_permittivity_zz": 2.78, "gap_ev": {"r2scan": 4.112, "hse06": 5.418, "dielectric_dependent_pbe0": 7.341, "dielectric_dependent_pbe0_with_vibrations": 7.033}, "cations": {"Si": {"anions_around": 4.0, "median_bond_angstrom": 1.624}, "Ti": {"anions_around": 4.533, "median_bond_angstrom": 1.839}}, "largest_force_left_ev_angstrom": 0.048, "structure_from_learned_potential": {"lattice_angstrom": [[11.866, 0.0, 0.0], [0.0, 11.866, 0.0], [0.0, 0.0, 11.866]], "sites_fractional": [["Si", 0.0456, 0.2499, 0.4144], ["O", 0.3481, 0.5024, 0.6399], ["Ti", 0.1173, 0.5582, 0.1211], ["O", 0.1275, 0.5512, 0.2764], ["O", 0.5923, 0.4697, 0.6197], ["Si", 0.6683, 0.7583, 0.3183], ["Si", 0.5448, 0.4706, 0.0848], ["O", 0.8506, 0.0219, 0.2563], ["O", 0.3497, 0.2199, 0.3661], ["O", 0.1392, 0.8509, 0.8943], ["O", 0.4519, 0.24, 0.5674], ["Ti", 0.1829, 0.7068, 0.4349], ["Ti", 0.4711, 0.5412, 0.5603], ["O", 0.6999, 0.7131, 0.1938], ["O", 0.2167, 0.8724, 0.1097], ["O", 0.9881, 0.4512, 0.7301], ["O", 0.5466, 0.8266, 0.7615], ["O", 0.4816, 0.6863, 0.6006], ["O", 0.9142, 0.2501, 0.446], ["Si", 0.2104, 0.3128, 0.0614], ["O", 0.1136, 0.2183, 0.0738], ["O", 0.3191, 0.458, 0.8516], ["Si", 0.1352, 0.8026, 0.0229], ["Si", 0.7954, 0.5631, 0.4152], ["O", 0.9163, 0.5329, 0.3603], ["O", 0.4513, 0.2829, 0.7959], ["O", 0.6085, 0.3723, 0.1584], ["O", 0.2418, 0.1012, 0.2084], ["O", 0.5293, 0.9016, 0.5454], ["O", 0.8772, 0.1714, 0.0817], ["Ti", 0.6794, 0.9458, 0.9827], ["Ti", 0.9132, 0.3223, 0.7756], ["O", 0.4975, 0.0797, 0.7104], ["O", 0.7032, 0.4899, 0.3452], ["O", 0.82, 0.9618, 0.046], ["Si", 0.7216, 0.4247, 0.6106], ["Si", 0.8103, 0.2088, 0.5227], ["O", 0.4753, 0.5031, 0.4075], ["Ti", 0.8155, 0.0485, 0.7487], ["O", 0.0308, 0.0278, 0.1394], ["O", 0.8939, 0.344, 0.9282], ["O", 0.5389, 0.7188, 0.3434], ["Ti", 0.5753, 0.4226, 0.3084], ["Si", 0.0489, 0.5105, 0.3828], ["O", 0.4759, 0.5182, 0.1972], ["O", 0.3918, 0.6598, 0.7964], ["Si", 0.1105, 0.1312, 0.1799], ["Si", 0.894, 0.0431, 0.1281], ["Ti", 0.0595, 0.8734, 0.7638], ["Ti", 0.1433, 0.1513, 0.6603], ["O", 0.3665, 0.9018, 0.2976], ["Si", 0.333, 0.2028, 0.231], ["O", 0.3417, 0.7091, 0.2012], ["O", 0.69, 0.2508, 0.9995], ["Ti", 0.5953, 0.1886, 0.1096], ["Si", 0.4672, 0.2092, 0.4358], ["Si", 0.9343, 0.6742, 0.0121], ["O", 0.9985, 0.7919, 0.0463], ["Si", 0.2554, 0.9066, 0.6049], ["O", 0.1564, 0.4351, 0.0426], ["O", 0.0854, 0.596, 0.4834], ["O", 0.793, 0.5249, 0.5468], ["O", 0.3395, 0.8464, 0.6921], ["O", 0.2993, 0.2767, 0.9637], ["O", 0.0811, 0.3814, 0.4076], ["O", 0.1813, 0.8087, 0.5471], ["O", 0.7572, 0.6948, 0.4024], ["O", 0.8541, 0.1745, 0.648], ["O", 0.0613, 0.1897, 0.2936], ["O", 0.5575, 0.2931, 0.3796], ["O", 0.4489, 0.1881, 0.1634], ["O", 0.9686, 0.5805, 0.1063], ["O", 0.6194, 0.805, 0.009], ["Ti", 0.5884, 0.9559, 0.6839], ["O", 0.7234, 0.313, 0.5319], ["O", 0.6618, 0.8939, 0.3309], ["Ti", 0.4225, 0.6316, 0.3045], ["O", 0.1564, 0.9791, 0.6745], ["O", 0.3195, 0.984, 0.5141], ["O", 0.4804, 0.4055, 0.9854], ["O", 0.6909, 0.987, 0.8354], ["O", 0.1817, 0.5984, 0.7551], ["O", 0.7779, 0.3866, 0.7275], ["O", 0.9399, 0.9618, 0.7756], ["O", 0.0504, 0.2267, 0.7446], ["O", 0.1686, 0.7944, 0.3098], ["O", 0.837, 0.1626, 0.8566], ["O", 0.3227, 0.6522, 0.4242], ["O", 0.6703, 0.1488, 0.232], ["Si", 0.6801, 0.6951, 0.0601], ["Si", 0.2746, 0.8277, 0.2274], ["O", 0.9814, 0.6259, 0.8932], ["O", 0.1162, 0.1872, 0.5139], ["O", 0.2879, 0.1754, 0.6993], ["O", 0.5893, 0.0475, 0.044], ["Si", 0.3905, 0.3529, 0.8963], ["O", 0.7298, 0.985, 0.6364], ["Si", 0.4421, 0.7564, 0.7131], ["Si", 0.4237, 0.1929, 0.6944], ["Ti", 0.7184, 0.0409, 0.3271], ["Si", 0.3097, 0.5559, 0.761], ["O", 0.177, 0.6717, 0.0387], ["O", 0.0092, 0.7466, 0.7034], ["O", 0.2755, 0.3183, 0.1828], ["O", 0.6146, 0.5766, 0.0365], ["Si", 0.8218, 0.2344, 0.973], ["O", 0.7507, 0.1058, 0.4583], ["O", 0.5141, 0.0825, 0.4079], ["Ti", 0.0314, 0.5966, 0.7551], ["Ti", 0.4447, 0.9475, 0.4294], ["O", 0.8016, 0.6883, 0.0001]]}, "structure_after_r2scan": {"lattice_angstrom": [[12.043, -0.02, -0.101], [-0.02, 11.839, -0.266], [-0.101, -0.266, 11.695]], "sites_fractional": [["Si", 0.0479, 0.2463, 0.4129], ["O", 0.3533, 0.5014, 0.6499], ["Ti", 0.1159, 0.5639, 0.1281], ["O", 0.12, 0.5593, 0.2908], ["O", 0.5989, 0.4709, 0.63], ["Si", 0.6771, 0.7567, 0.3233], ["Si", 0.551, 0.4666, 0.0916], ["O", 0.8633, 0.0265, 0.2547], ["O", 0.3501, 0.2237, 0.3602], ["O", 0.1318, 0.8469, 0.8888], ["O", 0.4435, 0.2474, 0.5686], ["Ti", 0.1786, 0.6983, 0.4215], ["Ti", 0.4762, 0.537, 0.5724], ["O", 0.7083, 0.7058, 0.1976], ["O", 0.2201, 0.8689, 0.1029], ["O", 0.9908, 0.4397, 0.7208], ["O", 0.53, 0.843, 0.7679], ["O", 0.4813, 0.6846, 0.6094], ["O", 0.918, 0.2465, 0.4409], ["Si", 0.2073, 0.3153, 0.0587], ["O", 0.1136, 0.2189, 0.0682], ["O", 0.3299, 0.4747, 0.8688], ["Si", 0.1315, 0.8002, 0.0177], ["Si", 0.7978, 0.5669, 0.4305], ["O", 0.9163, 0.5307, 0.3773], ["O", 0.4469, 0.2918, 0.7957], ["O", 0.6146, 0.3718, 0.167], ["O", 0.2454, 0.1022, 0.1942], ["O", 0.5184, 0.8993, 0.5447], ["O", 0.88, 0.1723, 0.0829], ["Ti", 0.6794, 0.9395, 0.9755], ["Ti", 0.9138, 0.3169, 0.7764], ["O", 0.4939, 0.0871, 0.7086], ["O", 0.7034, 0.4922, 0.3608], ["O", 0.818, 0.9619, 0.0415], ["Si", 0.7277, 0.4314, 0.6207], ["Si", 0.8155, 0.2154, 0.5202], ["O", 0.4746, 0.5093, 0.414], ["Ti", 0.8122, 0.0467, 0.7402], ["O", 0.0335, 0.0262, 0.1244], ["O", 0.8971, 0.3411, 0.9325], ["O", 0.5474, 0.7231, 0.3457], ["Ti", 0.577, 0.4239, 0.3186], ["Si", 0.0478, 0.5078, 0.396], ["O", 0.4831, 0.5178, 0.2043], ["O", 0.3817, 0.6746, 0.8025], ["Si", 0.1144, 0.1297, 0.1703], ["Si", 0.8981, 0.0437, 0.1229], ["Ti", 0.0532, 0.8684, 0.7556], ["Ti", 0.1417, 0.1486, 0.6623], ["O", 0.3622, 0.8998, 0.2961], ["Si", 0.3355, 0.2043, 0.2222], ["O", 0.3484, 0.7031, 0.1956], ["O", 0.6941, 0.2506, 0.0029], ["Ti", 0.5966, 0.1859, 0.1057], ["Si", 0.4632, 0.2125, 0.4357], ["Si", 0.9347, 0.6695, 0.0071], ["O", 0.997, 0.7903, 0.0423], ["Si", 0.2441, 0.9067, 0.5972], ["O", 0.151, 0.437, 0.0493], ["O", 0.0932, 0.5911, 0.4999], ["O", 0.7954, 0.5368, 0.565], ["O", 0.3268, 0.8431, 0.6814], ["O", 0.2909, 0.2838, 0.955], ["O", 0.0821, 0.3782, 0.4066], ["O", 0.1693, 0.8135, 0.5281], ["O", 0.7631, 0.6982, 0.4127], ["O", 0.8573, 0.1804, 0.6469], ["O", 0.0674, 0.1838, 0.2898], ["O", 0.5561, 0.2948, 0.3865], ["O", 0.4513, 0.1884, 0.1579], ["O", 0.9706, 0.5819, 0.1049], ["O", 0.6259, 0.7985, 0.0113], ["Ti", 0.581, 0.9622, 0.6821], ["O", 0.7353, 0.3239, 0.5303], ["O", 0.6797, 0.8926, 0.3314], ["Ti", 0.4284, 0.637, 0.3085], ["O", 0.1489, 0.9779, 0.673], ["O", 0.3098, 0.9894, 0.5159], ["O", 0.4816, 0.3939, 0.9967], ["O", 0.6956, 0.9786, 0.8275], ["O", 0.1803, 0.5894, 0.76], ["O", 0.7814, 0.39, 0.7378], ["O", 0.9315, 0.9543, 0.7601], ["O", 0.0516, 0.22, 0.7531], ["O", 0.1684, 0.7821, 0.2925], ["O", 0.8342, 0.1596, 0.8551], ["O", 0.3221, 0.6632, 0.4204], ["O", 0.6696, 0.1393, 0.2272], ["Si", 0.6852, 0.6889, 0.0613], ["Si", 0.276, 0.8198, 0.2199], ["O", 0.9771, 0.6193, 0.8845], ["O", 0.1148, 0.1862, 0.5154], ["O", 0.2855, 0.1751, 0.7007], ["O", 0.5892, 0.0453, 0.0309], ["Si", 0.3879, 0.3589, 0.9008], ["O", 0.7167, 0.9967, 0.6263], ["Si", 0.4319, 0.764, 0.7154], ["Si", 0.4179, 0.198, 0.6936], ["Ti", 0.7306, 0.0387, 0.3209], ["Si", 0.3102, 0.561, 0.7698], ["O", 0.1699, 0.6688, 0.0358], ["O", 0.0105, 0.7372, 0.6946], ["O", 0.2788, 0.32, 0.1784], ["O", 0.6181, 0.5693, 0.0384], ["Si", 0.8235, 0.2342, 0.9752], ["O", 0.7496, 0.1134, 0.4542], ["O", 0.5057, 0.0836, 0.4132], ["Ti", 0.0327, 0.5868, 0.7458], ["Ti", 0.4331, 0.9523, 0.4323], ["O", 0.803, 0.6795, 0.9984]]}, "run_times": ["r²SCAN and HSE06 on the channel's crystal in our DFT code (8 atoms): 26 s on 16 vCPUs (Intel Xeon).", "melt, quench and vibrations of the glass with PET-MAD, 6 runs (111 atoms): 844 to 1,694 s each on 4 vCPUs (AMD EPYC, Intel Xeon).", "r²SCAN relaxation of the glass in our DFT code, 6 runs (111 atoms): 128 to 650 s each on 16 vCPUs (AMD EPYC).", "levels of the glass in our DFT code, once with HSE06 and twice with dielectric-dependent PBE0, 6 runs (111 atoms): 292 to 588 s each on 16 vCPUs (AMD EPYC, Intel Xeon).", "melt and quench of the insulator on the channel with PET-MAD, 10 runs (224 atoms): 912 to 1,207 s each on 16 vCPUs (AMD EPYC, Intel Xeon).", "r²SCAN relaxation of the stack in our DFT code, 10 runs (224 atoms): 100 to 303 s each on 16 vCPUs (AMD EPYC, Intel Xeon)."]}